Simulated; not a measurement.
{"series": "adsorption of a growth species, as the crystal changes (reaction: InCH₃(g) → InCH₃*; face: (000-1)-2×2 with metal adatoms; cover: none)", "what_changes": "the crystal", "about": "These values are gathered from the members' own records, and the series may have further members that aren't given here. A pair of members is compared in the methods that have both. The methods disagree on it if two put it in opposite orders, each by more than any stated margin, and it's otherwise too close to tell if one is within that margin. Signs are counted likewise. A percentage is null where the mean size is within the margin. Agreement between methods doesn't show that they're right.", "quantities": [{"quantity": "the adsorption energy, in eV", "methods_and_checks": ["Plane-wave PAW DFT on slabs in the DFT code, with no zero-point terms. A learned potential proposed the structures, r²SCAN+rVV10 converged them, and any other method is a single point on those. This sort of step hasn't been checked against measurements. Where 17 of our saddles' energies from the gas were set against experiments, mostly for small molecules on silicon and metals, r²SCAN+rVV10 was off by 0.38 eV on average (70% of their mean size), and too low in 16. On the same structures the error was 0.30 eV (55%) in rev-vdW-DF2, 0.28 eV (51%) in RPBE. RPBE has no dispersion term, so can put a state that dispersion binds, as it does a large adsorbed molecule, far too high. The methods' agreement is therefore also counted without it."], "members": [{"member": "AlN", "note": "Its value was withheld."}, {"member": "GaN", "note": "Its own record lists a doubt. It opens a bond of the surface's as it binds.", "r²SCAN+rVV10": -3.14, "HSE06-D3(BJ)": -3.36, "rev-vdW-DF2": -2.89, "RPBE": -2.26}, {"member": "InN", "note": "Its own record lists a doubt. It opens a bond of the surface's as it binds.", "r²SCAN+rVV10": -3.67, "HSE06-D3(BJ)": -3.8, "rev-vdW-DF2": -3.27, "RPBE": -2.69}], "agreement": {"margin": 0.03, "all methods but RPBE": {"on_each_member's_sign": {"agree": 2, "disagree": 0}, "on_each_pair's_order": {"agree": 1, "disagree": 0}}, "all methods": {"on_each_member's_sign": {"agree": 2, "disagree": 0}, "on_each_pair's_order": {"agree": 1, "disagree": 0}}, "HSE06-D3(BJ) against r²SCAN+rVV10": {"on_each_member's_sign": {"agree": 2, "disagree": 0}, "on_each_pair's_order": {"agree": 1, "disagree": 0}, "mean_difference": -0.175, "mean_absolute_difference_as_percent_of_the_mean_size": 5.1, "mean_absolute_difference_in_changes_between_members_as_percent_of_their_mean_size": 17.0}, "rev-vdW-DF2 against r²SCAN+rVV10": {"on_each_member's_sign": {"agree": 2, "disagree": 0}, "on_each_pair's_order": {"agree": 1, "disagree": 0}, "mean_difference": 0.325, "mean_absolute_difference_as_percent_of_the_mean_size": 9.5, "mean_absolute_difference_in_changes_between_members_as_percent_of_their_mean_size": 28.3}, "RPBE against r²SCAN+rVV10": {"on_each_member's_sign": {"agree": 2, "disagree": 0}, "on_each_pair's_order": {"agree": 1, "disagree": 0}, "mean_difference": 0.93, "mean_absolute_difference_as_percent_of_the_mean_size": 27.3, "mean_absolute_difference_in_changes_between_members_as_percent_of_their_mean_size": 18.9}}}]}